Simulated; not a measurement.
{"material": "amorphous Si₃₇Y₃₄Hf₂₉ oxide", "nominal_atomic_percent": {"Hf": 10.25, "O": 64.66, "Si": 13.07, "Y": 12.01}, "how_its_cells_were_made": "The learned potential PET-MAD-S 1.6 cooled 6 melts of about 100 atoms (starting temperature 4400 to 4500 K) at 96 to 99 K/ps, with its pressure corrected to DFT's, to 45% of their starting temperature, and then to 300 K in a few ps. VASP, in r²SCAN+rVV10 without spin, then relaxed each glass's atoms and volume at 0 K. Springs kept the hot anions from pairing. So fast a quench leaves more disorder than a real glass has, and the composition may really crystallise or unmix.", "cell": "Number 3 of 6. One cell's values scatter about the glass's.", "atoms_in_the_cell": {"Hf": 10, "O": 64, "Si": 13, "Y": 12}, "structure": {"method": "A learned potential's quench, last relaxed in r²SCAN+rVV10 by our DFT code.", "cubic_cell_side_angstrom": 11.156, "positions_angstrom": {"Hf": [[8.43, 2.35, 4.02], [6.83, 0.47, 1.11], [3.02, 7.82, 9.62], [0.39, 1.65, 4.18], [7.29, 2.34, 9.64], [6.68, 1.08, 6.79], [10.07, 2.68, 7.88], [1.65, 8.08, 6.27], [9.89, 2.44, 0.59], [5.93, 9.72, 4.35]], "O": [[9.85, 6.09, 8.54], [1.21, 8.83, 4.32], [6.42, 10.41, 10.74], [4.14, 9.29, 3.44], [10.27, 7.04, 0.63], [4.11, 10.91, 1.11], [9.82, 1.92, 2.68], [3.0, 7.45, 7.65], [4.18, 10.71, 7.67], [4.87, 4.44, 4.56], [6.63, 5.62, 5.83], [6.95, 6.37, 9.81], [10.07, 2.46, 5.33], [4.33, 6.53, 10.48], [7.87, 7.74, 6.98], [8.21, 0.64, 5.22], [11.13, 1.04, 8.22], [0.95, 3.07, 2.93], [8.65, 9.16, 0.82], [0.16, 6.86, 6.43], [2.87, 1.36, 10.24], [6.36, 7.62, 3.74], [8.57, 9.14, 9.18], [5.73, 1.8, 0.03], [5.19, 8.66, 8.93], [9.22, 5.39, 6.12], [1.49, 6.71, 9.95], [2.75, 9.76, 9.96], [7.49, 4.29, 3.72], [6.86, 6.34, 1.4], [11.1, 0.98, 0.1], [8.4, 1.14, 8.27], [10.83, 8.94, 2.33], [5.16, 8.63, 6.15], [2.64, 4.86, 3.28], [8.11, 9.26, 4.66], [11.09, 9.48, 10.92], [1.09, 0.02, 2.83], [1.96, 4.16, 0.7], [4.67, 3.69, 1.99], [10.22, 4.52, 1.13], [2.67, 8.76, 1.41], [1.27, 9.75, 7.11], [6.8, 10.13, 7.47], [10.44, 10.67, 4.46], [1.65, 1.38, 5.59], [5.6, 0.17, 5.44], [5.33, 8.42, 1.33], [0.71, 5.87, 2.39], [8.47, 1.03, 11.01], [5.28, 5.47, 8.13], [5.58, 4.2, 10.42], [9.37, 6.37, 3.09], [6.81, 2.85, 5.67], [10.45, 3.17, 9.82], [5.75, 1.69, 8.43], [0.13, 4.27, 7.43], [8.17, 3.58, 8.28], [9.34, 9.98, 6.82], [6.51, 10.54, 2.7], [2.93, 6.98, 5.07], [4.49, 6.28, 2.61], [8.16, 3.48, 11.09], [7.27, 2.08, 2.37]], "Si": [[9.04, 10.41, 5.27], [10.28, 5.96, 1.89], [4.21, 4.73, 3.1], [5.47, 5.68, 9.73], [4.09, 9.47, 1.82], [8.17, 9.15, 7.64], [1.47, 4.38, 2.21], [5.85, 7.17, 2.28], [5.21, 9.48, 7.53], [10.17, 8.71, 0.84], [6.46, 4.26, 4.98], [10.49, 5.65, 7.08], [0.36, 9.89, 3.45]], "Y": [[8.27, 6.95, 4.8], [2.0, 0.47, 7.49], [7.71, 5.66, 7.87], [3.78, 3.07, 11.13], [9.89, 10.97, 9.66], [2.36, 7.35, 3.08], [11.09, 5.34, 10.16], [4.57, 11.15, 9.89], [6.82, 4.09, 1.38], [4.56, 6.52, 6.34], [1.72, 10.87, 0.42], [7.03, 8.37, 10.74]]}}, "density": {"method": "The volume that VASP's r²SCAN+rVV10 gave after the learned potential's quench.", "known_error": "It was 4% from the measured density (root mean square) in 45 oxide glasses and dense films.", "g_per_cm3": 5.07}, "thermal_conductivity": {"method": "Calculated by the harmonic theory of Allen and Feldman, in r²SCAN+rVV10 without spin, by our plane-wave PAW DFT code. That relaxed the cell's atoms again at its volume, to 0.003 eV/Å, and found its force constants by perturbation theory, at 500 eV and Γ. They were interpolated to 4×4×4 wavevectors, with the long-ranged forces of the Born charges. A mode's diffusivity sums its couplings to the others by the heat flux, and we gave that sum's delta function a Gaussian's standard deviation of 1.2 meV, which is four spacings of the lower half of the modes. The modes have Bose–Einstein statistics, and the structure is frozen at every temperature. Anharmonicity, the long free paths of sound waves, any electrons' heat and a film's interfaces are left out.", "known_error": "It usually reads low, and it failed its check on films. For about 55 bulk oxide glasses at room temperature, it gave a median 0.8 of the measured value, and 0.65 to 1.1 for eight in ten. About a quarter of those were measured as diffusivities, which we multiplied by our own heat capacities. For 19 oxide and nitride films the median was 0.8 too, but that range was 0.5 to 1.6, and it predicted the changes between one laboratory's films no better than assuming none. In–Zn and In–Ga–Zn oxides read 0.45 to 0.75, and no oxide of Hf or Zr could be checked. Other temperatures are nearly unchecked, and the cold values can be much lower still, as Si₃N₄'s was at 100 K.", "cautions": ["Some of these results are doubtful; see the notes after them."], "at_300_k_w_per_m_k": 0.66, "along_x_y_and_z_at_300_k_w_per_m_k": [0.635, 0.663, 0.682], "by_temperature_w_per_m_k": {"100 K": 0.369, "150 K": 0.485, "200 K": 0.564, "250 K": 0.619, "300 K": 0.66, "400 K": 0.713, "500 K": 0.744, "600 K": 0.764}, "notes_on_the_results": {"cautions": ["In this cell, some interpolated modes away from Γ are imaginary, and are left out."]}}, "dielectric_response": {"method": "Perturbation theory in r²SCAN+rVV10 by our DFT code, on a shifted 2×2×2 mesh, with the ions' part from the harmonic modes at Γ. One soft mode can dominate that part in a cell.", "known_error": "These weren't themselves checked against measurements. In 356 oxide cells both constants were a median 2% above those of a method in VASP, whose static constant erred by about 25% against measured oxides. That one was 1.6 to 1.8 times too high for five of nine films with much La or Zr, and only 0.4 to 0.6 of the four highest measured constants, those of Nb₂O₅, SrTa₂O₆, LaLuO₃ and a bismuth borate.", "electronic_dielectric_constant": 3.22, "static_dielectric_constant": 16.1, "mean_born_charges_e": {"Hf": 4.63, "O": -2.09, "Si": 3.25, "Y": 3.75}}, "run_times": ["r²SCAN+rVV10 relaxation, perturbation theory with a field and Allen–Feldman sums in our DFT code (99 atoms): 769 s on 16 vCPUs (AMD EPYC)."]}